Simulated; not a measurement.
{"formula": "Pb2CdO2ICl", "space_group": "Cm", "property": "spin–orbit splittings at the band edges", "method": {"name": "r²SCAN with spin–orbit coupling", "program": "dft", "known_error": "In our tests on 11 semiconductors with no atom heavier than tellurium, r²SCAN's split-off energies were typically 5% under the measured ones (in Carrier and Wei, arXiv:cond-mat/0403409), while its gaps are usually too narrow, and its spin splittings have had only one test against measurement (Sakano et al., arXiv:1205.3005)."}, "notes": ["The bands, and so the gap, were made self-consistent with spin–orbit coupling, with no atom moved.", "Coordinates of k are in the reciprocal axes of the conventional cell.", "The remaining notes are on the crystal's structure and ground state.", "The gap of an oxide of Zn, Cd, In or tetravalent Sn in r²SCAN+rVV10 is often half the real one.", "With spin–orbit coupling a gap in r²SCAN+rVV10 is usually too narrow, so it needn't be nearer the real one than the gap without."], "values": {"r²SCAN_gap_without_the_coupling_eV": 2.47, "r²SCAN_gap_with_the_coupling_eV": 2.2, "valence_top_at": "near k = (1, 0.05, 0)", "conduction_bottom_at": "near k = (1.04, 0, −0.42)", "valence_spin_splitting_meV": 100, "valence_spin_splitting_coefficient_α_eV_Å": 0.75, "conduction_spin_splitting_meV": 19, "conduction_spin_splitting_coefficient_α_eV_Å": 0.37}, "structure": {"cell": {"a": 12.41, "b": 3.921, "c": 8.168, "beta": 123.68}, "sites": [["Pb", "2a", 0, 0, 0], ["Pb", "2a", 0.3724, 0, 0.5534], ["Cd", "2a", 0.1815, 0, 0.7582], ["O", "2a", -0.0081, 0, 0.7096], ["O", "2a", 0.3795, 0, 0.8376], ["I", "2a", 0.7659, 0, 0.1014], ["Cl", "2a", 0.6228, 0, 0.4912]], "relaxed_in": "r²SCAN+rVV10", "starting_structure": "a calculated one from the Open Quantum Materials Database"}, "ground_state": {"method": "r²SCAN+rVV10", "program": "dft", "energy_above_hull_meV_per_atom": 12, "magnetic_order": "none"}, "notes_on_the_results": {"notes": ["Without the coupling, the valence edge at the zone-boundary point k = (1, 0, 0) has three levels within 627 meV. With it, the second pair of levels there lies 258 meV lower than the first, and the third 869 meV lower. The closest fit to one threefold level has a split-off energy of 574 meV. That doesn't count as a value, since levels so far apart may be unrelated, and fit by chance.", "Without the coupling, the conduction edge isn't a threefold level that lies clear of the other bands, so it gets no split-off energy.", "Spins at the valence edge: the band's two branches lie 103 meV apart. The edge lies 0.080 Å⁻¹ from the zone-boundary point k = (1, 0, 0), where time reversal makes them meet, and 33 meV higher than the band there. Near that point they part by 2αk, with a linear coefficient α of 0.75 eV Å along [0 1 0], 0.14 along [3 0 −1], and next to nothing at right angles to both. The spins keep mostly to one axis, roughly along [2 0 3]. Their component along it makes up 99% of their squared length, with each direction of k weighted by its splitting squared. Rashba's pattern makes up 45% of the spins' squared length, with the same weights.", "Spins at the conduction edge: the band's two branches lie 19 meV apart. The edge lies 0.094 Å⁻¹ from the zone-boundary point k = (1, 0, −0.5), where time reversal makes them meet, and 5.7 meV lower than the band there. Near that point they part by 2αk, with a linear coefficient α of 0.37 eV Å along [1 0 0], 0.17 along [0 1 0], and next to nothing at right angles to both. The edge's offset is partly in a direction with less splitting, and parts the levels only as 0.023 Å⁻¹ would at the largest α. The spins mix Rashba's pattern with Dresselhaus's. Their component along any one axis makes up at most 83% of their squared length, with each direction of k weighted by its splitting squared. Rashba's pattern makes up 29% of the spins' squared length, with the same weights."]}, "run_times": {"this_property": ["r²SCAN single point, 2 runs (7 atoms): 6 s (60 k-points) and 17 s (240 k-points) on 4 vCPUs (AMD EPYC).", "r²SCAN single point with band energies, 3 runs (7 atoms, 60 k-points): from 8 s (bands at 15 k-points) to 19 s (bands at 115 k-points) on 4 vCPUs (AMD EPYC), summing to 40 s.", "r²SCAN+SOC single point with band energies (7 atoms, 60 k-points, with a search for the band edges over many further k-points): 20 s on 16 vCPUs (AMD EPYC).", "Together these used 9.5 vCPU-minutes."]}}